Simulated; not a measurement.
{"pair": "Ti–Cr", "atomic_numbers": [22, 24], "series": ["Short-range repulsion between Ti and another atom", "Short-range repulsion between Cr and another atom"], "about": "The energy of two neutral atoms as they're pushed together, over that of the separate atoms in the same method. It sets how an ion scatters and slows in plasma etching, sputtering and implantation. Each value is that of the lowest electronic state found with the nuclei at rest. A real collision can be too fast to stay in that state, and can eject electrons, and in a solid the neighbours change the last few eV.", "method": "All-electron calculations in PySCF, spin-unrestricted, with scalar relativity (spin-free X2C), Gaussian nuclei, density fitting and no spin–orbit coupling. The basis is Dyall's uncontracted all-electron triple-zeta one, to which we added even-tempered diffuse functions, and d and f functions in its gaps. It has no counterpoise correction. Of the functionals, r²SCAN is the main one, and only ωB97M-V has a term for dispersion.", "search": "At each distance r²SCAN searched the spins and the numbers of filled σ, π, δ and φ orbitals, in the like double-zeta basis, with real orbitals and the symmetry C2v. It moved one electron at a time, tried the neighbouring distances' configurations and orbitals, and tried opposite spins on the two atoms. The other methods ranked up to twelve of its configurations within 2 eV of its lowest, in that basis. Its own lowest few and each of theirs were then run in the triple-zeta basis, where each method gives its lowest. They all start from r²SCAN's orbitals, so they can miss a state that it puts higher or lacks, as where Hartree–Fock would part the two spins further, or slide into another of the same symmetry. No solution's stability was tested, so one may be a saddle point, and too high. For each free atom, up to eight within 2 eV were run in every method. A d-block atom was also run from every high-spin filling of its s and d orbitals, and of their hybrids. Under about 100 eV, Hartree–Fock then made a like search of its own for the pair, and gives the lower of its two results. MP2 and CCSD(T) weren't run on that search's states.", "correlated_methods": "CCSD(T) is unrestricted MP2 in the triple-zeta basis, plus the difference between CCSD(T) and MP2 in the double-zeta one, without its highest empty orbitals. For the pair it's the lowest over the configurations that are lowest in r²SCAN, ωB97M-V or MP2. A run with an amplitude over 0.6 has broken down, and isn't counted, for the pair or for an atom. CCSD(T) also needs the same Hartree–Fock determinant in both bases. So under 100 eV it isn't given where a jump in the difference between their MP2 correlation energies suggests otherwise, as at about 0.2% of points. MP2 and CCSD(T) correlate the outer 26 of the 46 electrons, and are given only at distances where a gap still lies between those and the rest. In MP2 tests of four heavy pairs that freeze shallow shells, that raised the repulsion by up to 4% at 20 to 110 eV, and by up to 16% at a few eV.", "formulas": "ZBL, Kr–C and Molière aren't calculations of this pair. They're the general screened Coulomb formulas that simulators of sputtering and implantation use, with the last two on Firsov's screening length, as in SDTrimSP's manual (Mutzke et al., report IPP 2019-02).", "numerical_checks": "A sample of 89 pairs was searched again, about twice as widely. Atoms with open d shells are the hardest to search, and there is one such atom in 39 of those pairs, and two in 14. Of the sample's 1845 distances, the second search was over 0.05 eV lower at 5 (at worst by 0.08 eV, for Mg–La at 2.2 Å, or 4% of its energy of 2.11 eV), and the first at 4 (at worst by 0.12 eV, for Br–Zr at 2 Å, or 7.1% of its energy of -1.67 eV). At 24 test geometries of 12 pairs, a much finer grid, exact integrals on the same density, and dropping fewer nearly dependent functions each moved r²SCAN's repulsion by at most 0.004 eV, and at most 0.7%.", "lab_check": "This sort of pair hasn't been checked against measurements, which we have only for pairs of noble gases. Pairs of noble gases missed our check against 26 curves of 14 pairs, which were fitted to the scattering of fast beams between 1954 and 1974, and mostly come from one review (Leonas, Sov. Phys. Usp. 15, 266 (1973)). At the middles of those curves, from 0.4 to 78 eV, r²SCAN's closest approach is off by a mean 5.4% (the mark was 5%, the signed mean is +3.7% and the worst 13%), CCSD(T)'s by 5.4% and the ZBL formula's by 9.7%. In its changes between pairs, of a mean 0.61 Å, r²SCAN is off by 21% (the mark was a third), with the right sign in 219 of the 222 over 0.1 Å.", "doubts": ["CCSD(T) puts the free Ti atom's configuration that is lowest in r²SCAN 0.9 eV over another. So the two methods' curves end in unlike atoms, and r²SCAN's last few eV are less sure, as are the formulas' errors against them.", "Some of these results are doubtful; see the notes after them."], "free_atoms_in_r²SCAN": {"Ti": {"spin": 4, "highest_filled_level_eV": -2.77, "spin_in_other_methods": {"PBE0": 2, "ωB97M-V": 2, "Hartree–Fock": 2, "MP2": 2, "CCSD(T)": 2}}, "Cr": {"spin": 6, "highest_filled_level_eV": -3.82}}, "energies_eV": [{"distance_Å": 0.2, "r²SCAN": 9938.2, "LDA": 9918.3, "PBE0": 9934.8, "ωB97M-V": 9939.2, "Hartree–Fock": 9949.1, "ZBL": 9733.4, "Kr–C": 9845.9, "Molière": 9535.0}, {"distance_Å": 0.25, "r²SCAN": 6172.8, "LDA": 6155.8, "PBE0": 6169.7, "ωB97M-V": 6173.2, "Hartree–Fock": 6181.8, "MP2": 6177.9, "CCSD(T)": 6178.7, "ZBL": 6035.5, "Kr–C": 6182.0, "Molière": 6097.2}, {"distance_Å": 0.3, "r²SCAN": 3973.8, "LDA": 3959.2, "PBE0": 3971.0, "ωB97M-V": 3974.0, "Hartree–Fock": 3980.7, "MP2": 3976.2, "CCSD(T)": 3977.5, "ZBL": 3958.8, "Kr–C": 4106.3, "Molière": 4161.5}, {"distance_Å": 0.35, "r²SCAN": 2656.2, "LDA": 2643.8, "PBE0": 2654.0, "ωB97M-V": 2656.6, "Hartree–Fock": 2661.5, "MP2": 2657.8, "CCSD(T)": 2659.0, "ZBL": 2707.0, "Kr–C": 2838.1, "Molière": 2973.7}, {"distance_Å": 0.4, "r²SCAN": 1850.4, "LDA": 1839.6, "PBE0": 1848.6, "ωB97M-V": 1850.9, "Hartree–Fock": 1855.2, "MP2": 1851.8, "CCSD(T)": 1852.9, "ZBL": 1912.2, "Kr–C": 2021.3, "Molière": 2196.2}, {"distance_Å": 0.45, "r²SCAN": 1340.7, "LDA": 1331.4, "PBE0": 1339.3, "ωB97M-V": 1341.4, "Hartree–Fock": 1345.4, "MP2": 1341.9, "CCSD(T)": 1343.1, "ZBL": 1386.7, "Kr–C": 1474.3, "Molière": 1661.7}, {"distance_Å": 0.5, "r²SCAN": 999.1, "LDA": 991.3, "PBE0": 998.4, "ωB97M-V": 1000.0, "Hartree–Fock": 1004.7, "MP2": 1000.3, "CCSD(T)": 1001.7, "ZBL": 1027.6, "Kr–C": 1096.7, "Molière": 1280.3}, {"distance_Å": 0.6, "r²SCAN": 527.8, "LDA": 521.1, "PBE0": 527.1, "ωB97M-V": 528.1, "Hartree–Fock": 534.5, "MP2": 526.5, "CCSD(T)": 529.0, "ZBL": 593.8, "Kr–C": 636.5, "Molière": 789.8}, {"distance_Å": 0.7, "r²SCAN": 281.9, "LDA": 276.3, "PBE0": 281.7, "ωB97M-V": 282.5, "Hartree–Fock": 289.4, "MP2": 280.2, "CCSD(T)": 283.3, "ZBL": 361.5, "Kr–C": 388.4, "Molière": 504.5}, {"distance_Å": 0.8, "r²SCAN": 157.2, "LDA": 152.1, "PBE0": 157.1, "ωB97M-V": 157.8, "Hartree–Fock": 166.4, "MP2": 154.5, "CCSD(T)": 158.2, "ZBL": 228.7, "Kr–C": 246.2, "Molière": 329.9}, {"distance_Å": 0.9, "r²SCAN": 90.3, "LDA": 85.63, "PBE0": 90.4, "ωB97M-V": 90.92, "Hartree–Fock": 100.1, "MP2": 86.99, "CCSD(T)": 91.22, "ZBL": 149.0, "Kr–C": 160.8, "Molière": 219.5}, {"distance_Å": 1.0, "r²SCAN": 52.6, "LDA": 48.12, "PBE0": 52.85, "ωB97M-V": 53.29, "Hartree–Fock": 63.37, "MP2": 48.35, "CCSD(T)": 53.42, "ZBL": 99.47, "Kr–C": 107.5, "Molière": 147.9}, {"distance_Å": 1.1, "r²SCAN": 30.05, "LDA": 25.67, "PBE0": 30.45, "ωB97M-V": 30.82, "Hartree–Fock": 41.11, "MP2": 24.62, "CCSD(T)": 30.69, "ZBL": 67.75, "Kr–C": 73.2, "Molière": 100.7}, {"distance_Å": 1.2, "r²SCAN": 16.32, "LDA": 12.03, "PBE0": 16.86, "ωB97M-V": 17.17, "Hartree–Fock": 27.25, "MP2": 9.561, "CCSD(T)": 16.71, "ZBL": 46.96, "Kr–C": 50.55, "Molière": 69.12}, {"distance_Å": 1.3, "r²SCAN": 8.106, "LDA": 4.072, "PBE0": 8.765, "ωB97M-V": 9.225, "Hartree–Fock": 18.78, "MP2": 0.186, "CCSD(T)": 8.396, "ZBL": 33.07, "Kr–C": 35.3, "Molière": 47.79}, {"distance_Å": 1.4, "r²SCAN": 3.28, "LDA": -0.322, "PBE0": 4.121, "ωB97M-V": 4.593, "Hartree–Fock": 13.34, "MP2": -5.184, "CCSD(T)": 3.858, "ZBL": 23.62, "Kr–C": 24.88, "Molière": 33.24}, {"distance_Å": 1.5, "r²SCAN": 0.894, "LDA": -2.617, "PBE0": 1.863, "ωB97M-V": 2.339, "Hartree–Fock": 9.784, "MP2": -6.769, "CCSD(T)": 1.739, "ZBL": 17.1, "Kr–C": 17.67, "Molière": 23.23}, {"distance_Å": 1.6, "r²SCAN": -0.074, "LDA": -3.46, "PBE0": 0.702, "ωB97M-V": 1.098, "Hartree–Fock": 7.31, "MP2": -3.581, "CCSD(T)": 0.261, "ZBL": 12.53, "Kr–C": 12.62, "Molière": 16.31}, {"distance_Å": 1.8, "r²SCAN": -0.741, "LDA": -3.877, "PBE0": -0.055, "ωB97M-V": 0.332, "Hartree–Fock": 4.38, "MP2": -5.866, "CCSD(T)": -0.611, "ZBL": 6.952, "Kr–C": 6.534, "Molière": 8.135}], "closest_approach": {"about": "The turning point of a head-on collision with that energy in the centre-of-mass frame, by interpolating each method's energies.", "values": [{"energy_eV": 1, "distance_Å": {"r²SCAN": 1.493, "LDA": 1.363, "PBE0": 1.567, "ωB97M-V": 1.614, "MP2": 1.289, "CCSD(T)": 1.541, "ZBL": 2.559, "Kr–C": 2.393, "Molière": 2.423}, "formulas'_errors_in_%_of_r²SCAN's_distance": {"ZBL": 71.4, "Kr–C": 60.3, "Molière": 62.3}, "of_the_methods_but_Hartree–Fock": {"spread_in_%_of_r²SCAN's_distance": 21.8, "against_ZBL": "all stop the atoms closer together"}}, {"energy_eV": 3, "distance_Å": {"r²SCAN": 1.409, "LDA": 1.319, "PBE0": 1.441, "ωB97M-V": 1.464, "MP2": 1.264, "CCSD(T)": 1.434, "ZBL": 2.11, "Kr–C": 2.042, "Molière": 2.093}, "formulas'_errors_in_%_of_r²SCAN's_distance": {"ZBL": 49.8, "Kr–C": 45.0, "Molière": 48.6}, "of_the_methods_but_Hartree–Fock": {"spread_in_%_of_r²SCAN's_distance": 14.2, "against_ZBL": "all stop the atoms closer together"}}, {"energy_eV": 10, "distance_Å": {"r²SCAN": 1.272, "LDA": 1.221, "PBE0": 1.281, "ωB97M-V": 1.288, "Hartree–Fock": 1.493, "MP2": 1.196, "CCSD(T)": 1.276, "ZBL": 1.675, "Kr–C": 1.67, "Molière": 1.74}, "formulas'_errors_in_%_of_r²SCAN's_distance": {"ZBL": 31.7, "Kr–C": 31.3, "Molière": 36.8}, "of_the_methods_but_Hartree–Fock": {"spread_in_%_of_r²SCAN's_distance": 7.2, "against_ZBL": "all stop the atoms closer together"}}, {"energy_eV": 30, "distance_Å": {"r²SCAN": 1.1, "LDA": 1.076, "PBE0": 1.103, "ωB97M-V": 1.105, "Hartree–Fock": 1.176, "MP2": 1.073, "CCSD(T)": 1.104, "ZBL": 1.329, "Kr–C": 1.346, "Molière": 1.428}, "formulas'_errors_in_%_of_r²SCAN's_distance": {"ZBL": 20.7, "Kr–C": 22.4, "Molière": 29.8}, "of_the_methods_but_Hartree–Fock": {"spread_in_%_of_r²SCAN's_distance": 2.9, "against_ZBL": "all stop the atoms closer together"}}, {"energy_eV": 100, "distance_Å": {"r²SCAN": 0.881, "LDA": 0.873, "PBE0": 0.881, "ωB97M-V": 0.882, "Hartree–Fock": 0.9, "MP2": 0.876, "CCSD(T)": 0.883, "ZBL": 0.999, "Kr–C": 1.019, "Molière": 1.102}, "formulas'_errors_in_%_of_r²SCAN's_distance": {"ZBL": 13.3, "Kr–C": 15.6, "Molière": 25.0}, "of_the_methods_but_Hartree–Fock": {"spread_in_%_of_r²SCAN's_distance": 1.2, "against_ZBL": "all stop the atoms closer together"}}, {"energy_eV": 300, "distance_Å": {"r²SCAN": 0.69, "LDA": 0.687, "PBE0": 0.69, "ωB97M-V": 0.69, "Hartree–Fock": 0.694, "MP2": 0.689, "CCSD(T)": 0.69, "ZBL": 0.74, "Kr–C": 0.756, "Molière": 0.823}, "formulas'_errors_in_%_of_r²SCAN's_distance": {"ZBL": 7.3, "Kr–C": 9.6, "Molière": 19.3}, "of_the_methods_but_Hartree–Fock": {"spread_in_%_of_r²SCAN's_distance": 0.6, "against_ZBL": "all stop the atoms closer together"}}, {"energy_eV": 1000, "distance_Å": {"r²SCAN": 0.4999, "LDA": 0.4986, "PBE0": 0.4997, "ωB97M-V": 0.5, "Hartree–Fock": 0.501, "MP2": 0.5, "CCSD(T)": 0.5, "ZBL": 0.505, "Kr–C": 0.516, "Molière": 0.55}, "formulas'_errors_in_%_of_r²SCAN's_distance": {"ZBL": 1.0, "Kr–C": 3.3, "Molière": 10.0}, "of_the_methods_but_Hartree–Fock": {"spread_in_%_of_r²SCAN's_distance": 0.3, "against_ZBL": "all stop the atoms closer together"}}, {"energy_eV": 3000, "distance_Å": {"r²SCAN": 0.3343, "LDA": 0.3338, "PBE0": 0.3342, "ωB97M-V": 0.3343, "Hartree–Fock": 0.3346, "MP2": 0.3344, "CCSD(T)": 0.3345, "ZBL": 0.336, "Kr–C": 0.3422, "Molière": 0.3486}, "formulas'_errors_in_%_of_r²SCAN's_distance": {"ZBL": 0.5, "Kr–C": 2.4, "Molière": 4.3}, "of_the_methods_but_Hartree–Fock": {"spread_in_%_of_r²SCAN's_distance": 0.2, "against_ZBL": "all stop the atoms closer together"}}]}, "momentum_transfer_cross_section": {"about": "The classical scattering integral of 1 − cos θ over the impact area, at that energy in the centre-of-mass frame, by our own quadrature. A calculated curve counts only where it's positive, so the pair's attraction is left out. The nuclear stopping is the energy that the moving atom loses to one at rest, integrated over the impact area, and so is that area times half its loss in a head-on collision. It's for the elements' mean masses, and leaves out electronic stopping.", "values": [{"energy_eV": 100, "area_Å²": {"r²SCAN": 2.84, "LDA": 2.78, "PBE0": 2.83, "ωB97M-V": 2.83, "MP2": 2.8, "CCSD(T)": 2.85, "ZBL": 3.74, "Kr–C": 3.89, "Molière": 4.5}, "formulas'_errors_in_%_of_r²SCAN's_area": {"ZBL": 31.9, "Kr–C": 37.2, "Molière": 58.6}, "nuclear_stopping": {"Ti on Cr": {"energy_in_the_laboratory_eV": 192, "eV_Å²": {"r²SCAN": 272.0, "ZBL": 359.0}}, "Cr on Ti": {"energy_in_the_laboratory_eV": 209, "eV_Å²": {"r²SCAN": 295.0, "ZBL": 390.0}}}}, {"energy_eV": 300, "area_Å²": {"r²SCAN": 1.78, "LDA": 1.76, "PBE0": 1.78, "ωB97M-V": 1.78, "MP2": 1.78, "CCSD(T)": 1.78, "ZBL": 2.13, "Kr–C": 2.22, "Molière": 2.63}, "formulas'_errors_in_%_of_r²SCAN's_area": {"ZBL": 19.6, "Kr–C": 24.9, "Molière": 48.0}, "nuclear_stopping": {"Ti on Cr": {"energy_in_the_laboratory_eV": 576, "eV_Å²": {"r²SCAN": 511.0, "ZBL": 611.0}}, "Cr on Ti": {"energy_in_the_laboratory_eV": 626, "eV_Å²": {"r²SCAN": 555.0, "ZBL": 664.0}}}}, {"energy_eV": 1000, "area_Å²": {"r²SCAN": 0.979, "LDA": 0.975, "PBE0": 0.978, "ωB97M-V": 0.979, "MP2": 0.981, "CCSD(T)": 0.98, "ZBL": 1.04, "Kr–C": 1.08, "Molière": 1.27}, "formulas'_errors_in_%_of_r²SCAN's_area": {"ZBL": 5.9, "Kr–C": 10.8, "Molière": 29.3}, "nuclear_stopping": {"Ti on Cr": {"energy_in_the_laboratory_eV": 1921, "eV_Å²": {"r²SCAN": 939.0, "ZBL": 994.0}}, "Cr on Ti": {"energy_in_the_laboratory_eV": 2086, "eV_Å²": {"r²SCAN": 1020.0, "ZBL": 1080.0}}}}, {"energy_eV": 3000, "area_Å²": {"r²SCAN": 0.478, "LDA": 0.476, "PBE0": 0.477, "ωB97M-V": 0.477, "MP2": 0.478, "CCSD(T)": 0.478, "ZBL": 0.485, "Kr–C": 0.506, "Molière": 0.551}, "formulas'_errors_in_%_of_r²SCAN's_area": {"ZBL": 1.6, "Kr–C": 6.0, "Molière": 15.5}, "nuclear_stopping": {"Ti on Cr": {"energy_in_the_laboratory_eV": 5762, "eV_Å²": {"r²SCAN": 1370.0, "ZBL": 1390.0}}, "Cr on Ti": {"energy_in_the_laboratory_eV": 6259, "eV_Å²": {"r²SCAN": 1490.0, "ZBL": 1520.0}}}}]}, "electronic_states": {"about": "In r²SCAN. The screening is the energy as a share of the bare nuclei's repulsion. The spin is the excess of electrons with one spin over those with the other, or 2S. Where S² is well over S(S + 1), the determinant mixes several spin states, and its spin needn't be the true ground state's. Other methods' spins are given where their lowest configuration's differs. A dipole is positive if the second atom's end is. The next configuration's energy is over the lowest's, and is given only where one that was run lies within 1 eV. It has to differ in its numbers of σ, π, δ or φ electrons, or of doubly filled orbitals.", "values": [{"distance_Å": 0.2, "screening": 0.261, "electrons": "21 σ, 20 π, 5 δ", "spin": 2, "S²": 2.0, "highest_filled_level_eV": -3.52, "dipole_D": 0.82, "spin_in_other_methods": {"LDA": 0, "ωB97M-V": 0, "Hartree–Fock": 0}, "next_configuration_eV": 0.11, "starts_tried": 13}, {"distance_Å": 0.25, "screening": 0.203, "electrons": "20 σ, 22 π, 4 δ", "spin": 2, "S²": 2.01, "highest_filled_level_eV": -3.16, "dipole_D": -1.26, "next_configuration_eV": 0.39, "starts_tried": 15}, {"distance_Å": 0.3, "screening": 0.157, "electrons": "20 σ, 22 π, 4 δ", "spin": 2, "S²": 2.01, "highest_filled_level_eV": -4.34, "dipole_D": -1.38, "starts_tried": 12}, {"distance_Å": 0.35, "screening": 0.122, "electrons": "20 σ, 22 π, 4 δ", "spin": 2, "S²": 2.01, "highest_filled_level_eV": -4.15, "dipole_D": -1.46, "starts_tried": 10}, {"distance_Å": 0.4, "screening": 0.0974, "electrons": "20 σ, 22 π, 4 δ", "spin": 2, "S²": 2.01, "highest_filled_level_eV": -3.89, "dipole_D": -1.52, "next_configuration_eV": 0.59, "starts_tried": 10}, {"distance_Å": 0.45, "screening": 0.0794, "electrons": "20 σ, 22 π, 4 δ", "spin": 2, "S²": 2.01, "highest_filled_level_eV": -3.66, "dipole_D": -1.59, "next_configuration_eV": 0.07, "starts_tried": 12}, {"distance_Å": 0.5, "screening": 0.0657, "electrons": "21 σ, 21 π, 4 δ", "spin": 2, "S²": 2.01, "highest_filled_level_eV": -3.29, "dipole_D": 1.04, "next_configuration_eV": 0.47, "starts_tried": 12}, {"distance_Å": 0.6, "screening": 0.0417, "electrons": "22 σ, 20 π, 4 δ", "spin": 0, "S²": 0.0, "highest_filled_level_eV": -3.88, "dipole_D": -2.34, "starts_tried": 9}, {"distance_Å": 0.7, "screening": 0.026, "electrons": "22 σ, 20 π, 4 δ", "spin": 2, "S²": 2.0, "highest_filled_level_eV": -3.18, "dipole_D": 0.84, "spin_in_other_methods": {"LDA": 0, "PBE0": 0, "ωB97M-V": 0}, "next_configuration_eV": 0.04, "starts_tried": 10}, {"distance_Å": 0.8, "screening": 0.0165, "electrons": "22 σ, 20 π, 4 δ", "spin": 0, "S²": 0.0, "highest_filled_level_eV": -3.56, "dipole_D": -0.3, "starts_tried": 6}, {"distance_Å": 0.9, "screening": 0.0107, "electrons": "22 σ, 20 π, 4 δ", "spin": 0, "S²": 0.0, "highest_filled_level_eV": -5.08, "dipole_D": 0.61, "starts_tried": 6}, {"distance_Å": 1.0, "screening": 0.00692, "electrons": "22 σ, 20 π, 4 δ", "spin": 0, "S²": 0.0, "highest_filled_level_eV": -3.62, "dipole_D": 0.45, "starts_tried": 9}, {"distance_Å": 1.1, "screening": 0.00435, "electrons": "22 σ, 20 π, 4 δ", "spin": 0, "S²": 0.0, "highest_filled_level_eV": -2.73, "dipole_D": 0.19, "spin_in_other_methods": {"Hartree–Fock": 2}, "starts_tried": 15}, {"distance_Å": 1.2, "screening": 0.00258, "electrons": "22 σ, 20 π, 4 δ", "spin": 0, "S²": 0.0, "highest_filled_level_eV": -2.2, "dipole_D": -0.09, "spin_in_other_methods": {"Hartree–Fock": 2}, "next_configuration_eV": 0.47, "starts_tried": 30}, {"distance_Å": 1.3, "screening": 0.00139, "electrons": "23 σ, 20 π, 3 δ", "spin": 2, "S²": 2.0, "highest_filled_level_eV": -3.13, "dipole_D": -1.63, "spin_in_other_methods": {"LDA": 0, "ωB97M-V": 0, "MP2": 0, "CCSD(T)": 0}, "next_configuration_eV": 0.15, "starts_tried": 30}, {"distance_Å": 1.4, "screening": 0.000604, "electrons": "23 σ, 20 π, 3 δ", "spin": 2, "S²": 2.01, "highest_filled_level_eV": -3.31, "dipole_D": -1.47, "spin_in_other_methods": {"MP2": 0}, "next_configuration_eV": 0.65, "starts_tried": 32}, {"distance_Å": 1.5, "screening": 0.000176, "electrons": "23 σ, 20 π, 3 δ", "spin": 2, "S²": 2.03, "highest_filled_level_eV": -3.2, "dipole_D": -1.42, "spin_in_other_methods": {"MP2": 0}, "next_configuration_eV": 0.56, "starts_tried": 32}, {"distance_Å": 1.6, "screening": -1.55e-05, "electrons": "23 σ, 20 π, 3 δ", "spin": 2, "S²": 2.3, "highest_filled_level_eV": -2.95, "dipole_D": -1.73, "spin_in_other_methods": {"MP2": 0}, "next_configuration_eV": 0.05, "starts_tried": 32}, {"distance_Å": 1.8, "screening": -0.000175, "electrons": "24 σ, 20 π, 2 δ", "spin": 2, "S²": 2.61, "highest_filled_level_eV": -3.65, "dipole_D": -0.33, "spin_in_other_methods": {"MP2": 0}, "next_configuration_eV": 0.17, "starts_tried": 29}]}, "convergence_with_the_basis": [{"distance_Å": 0.35, "r²SCAN_eV": {"double_zeta": 2694.1, "triple_zeta": 2656.2, "quadruple_zeta": 2655.1}, "triple_over_quadruple_in_%": 0.0}, {"distance_Å": 0.7, "r²SCAN_eV": {"double_zeta": 290.2, "triple_zeta": 281.9, "quadruple_zeta": 281.3}, "triple_over_quadruple_in_%": 0.2}, {"distance_Å": 1.1, "r²SCAN_eV": {"double_zeta": 30.98, "triple_zeta": 30.05, "quadruple_zeta": 29.95}, "triple_over_quadruple_in_%": 0.4}, {"distance_Å": 1.4, "r²SCAN_eV": {"double_zeta": 3.302, "triple_zeta": 3.28, "quadruple_zeta": 3.275}, "triple_over_quadruple_in_%": 0.2}], "against_VASP": {"about": "How close VASP's PAW files can come. These are other runs than those above: r²SCAN without spin and with Fermi smearing of 0.3 eV, for the pair and its atoms, so that both codes treat spin and occupations alike. The values are free energies. VASP had its PBE-made files, a cubic box of 11 Å and the stated cutoff. Its error is against PySCF with all electrons, and includes those of its frozen cores, its overlapping spheres, its cutoff and its box, and that of PySCF's basis. The box's reached 3.5% in tests with Cs, at 3 eV. VASP's error is given as a percentage only where the all-electron repulsion is over 3 eV. A null is a run that didn't converge or finish, as VASP's may not where its spheres overlap far.", "values": [{"distance_Å": 0.8, "all_electrons_eV": 151.6, "VASP_eV": {"Ti and Cr at 400 eV": 68.73, "Ti_pv and Cr_pv at 400 eV": 209.7, "Ti_sv_GW and Cr_sv_GW at 900 eV": 221.2}, "error_in_%": {"Ti and Cr at 400 eV": -54.6, "Ti_pv and Cr_pv at 400 eV": 38.4, "Ti_sv_GW and Cr_sv_GW at 900 eV": 46.0}}, {"distance_Å": 0.9, "all_electrons_eV": 84.72, "VASP_eV": {"Ti and Cr at 400 eV": 42.41, "Ti_pv and Cr_pv at 400 eV": 124.1, "Ti_sv_GW and Cr_sv_GW at 900 eV": 118.2}, "error_in_%": {"Ti and Cr at 400 eV": -49.9, "Ti_pv and Cr_pv at 400 eV": 46.5, "Ti_sv_GW and Cr_sv_GW at 900 eV": 39.5}}, {"distance_Å": 1.0, "all_electrons_eV": 46.99, "VASP_eV": {"Ti and Cr at 400 eV": 24.2, "Ti_pv and Cr_pv at 400 eV": 69.41, "Ti_sv_GW and Cr_sv_GW at 900 eV": 60.61}, "error_in_%": {"Ti and Cr at 400 eV": -48.5, "Ti_pv and Cr_pv at 400 eV": 47.7, "Ti_sv_GW and Cr_sv_GW at 900 eV": 29.0}}, {"distance_Å": 1.1, "all_electrons_eV": 24.36, "VASP_eV": {"Ti and Cr at 400 eV": 12.05, "Ti_pv and Cr_pv at 400 eV": 34.87, "Ti_sv_GW and Cr_sv_GW at 900 eV": 29.42}, "error_in_%": {"Ti and Cr at 400 eV": -50.5, "Ti_pv and Cr_pv at 400 eV": 43.2, "Ti_sv_GW and Cr_sv_GW at 900 eV": 20.8}}, {"distance_Å": 1.2, "all_electrons_eV": 10.45, "VASP_eV": {"Ti and Cr at 400 eV": 4.145, "Ti_pv and Cr_pv at 400 eV": 15.66, "Ti_sv_GW and Cr_sv_GW at 900 eV": 12.26}, "error_in_%": {"Ti and Cr at 400 eV": -60.3, "Ti_pv and Cr_pv at 400 eV": 49.8, "Ti_sv_GW and Cr_sv_GW at 900 eV": 17.3}}, {"distance_Å": 1.3, "all_electrons_eV": 2.144, "VASP_eV": {"Ti and Cr at 400 eV": -0.768, "Ti_pv and Cr_pv at 400 eV": 5.405, "Ti_sv_GW and Cr_sv_GW at 900 eV": 2.712}}, {"distance_Å": 1.4, "all_electrons_eV": -2.484, "VASP_eV": {"Ti and Cr at 400 eV": -3.637, "Ti_pv and Cr_pv at 400 eV": 0.005, "Ti_sv_GW and Cr_sv_GW at 900 eV": -2.346}}, {"distance_Å": 1.5, "all_electrons_eV": -4.803, "VASP_eV": {"Ti and Cr at 400 eV": -5.172, "Ti_pv and Cr_pv at 400 eV": -2.857, "Ti_sv_GW and Cr_sv_GW at 900 eV": -4.775}}, {"distance_Å": 1.6, "all_electrons_eV": -5.777, "VASP_eV": {"Ti and Cr at 400 eV": -5.888, "Ti_pv and Cr_pv at 400 eV": -4.38, "Ti_sv_GW and Cr_sv_GW at 900 eV": -5.761}}, {"distance_Å": 1.8, "all_electrons_eV": -5.928, "VASP_eV": {"Ti and Cr at 400 eV": -6.049, "Ti_pv and Cr_pv at 400 eV": -5.396, "Ti_sv_GW and Cr_sv_GW at 900 eV": -5.901}}, {"distance_Å": 2.0, "all_electrons_eV": -5.192, "VASP_eV": {"Ti and Cr at 400 eV": -5.337, "Ti_pv and Cr_pv at 400 eV": -4.996, "Ti_sv_GW and Cr_sv_GW at 900 eV": -5.16}}]}, "notes_on_the_results": {"doubts": ["At 1.4, 1.5, 1.6 Å a coupled-cluster amplitude is over 0.25, so one determinant describes the pair poorly, and MP2 and CCSD(T) are less sure there.", "At 1.1, 1.2, 1.3, 1.4, 1.5, 1.6, 1.8 Å MP2 is over 1.5 eV and over 10% from CCSD(T), so its second order isn't enough there."]}, "run_times": ["a free atom's levels in PySCF, in r²SCAN and then Hartree–Fock, to choose its frozen core, 2 runs (1 atoms): 5 to 7 s each on 16 vCPUs (AMD EPYC).", "all-electron runs of a free atom in PySCF: a search of its configurations in r²SCAN, and then LDA, PBE0, ωB97M-V, Hartree–Fock, MP2 and CCSD(T), 2 runs (1 atoms): 36 to 135 s each on 16 vCPUs (AMD EPYC).", "all-electron runs of the pair at each distance in PySCF: a search of its configurations in r²SCAN, and then LDA, PBE0, ωB97M-V, Hartree–Fock, MP2 and CCSD(T) (2 atoms): 4,733 s on 32 vCPUs (AMD EPYC).", "a search of the pair's configurations, in all-electron Hartree–Fock in PySCF (2 atoms): 2,766 s on 16 vCPUs (Intel Xeon).", "all-electron runs of a free atom in PySCF, from each high-spin filling of its s and d orbitals: r²SCAN, LDA, PBE0, ωB97M-V, Hartree–Fock, MP2 and CCSD(T), 2 runs (1 atoms): 83 to 90 s each on 16 vCPUs (AMD EPYC, Intel Xeon).", "all-electron r²SCAN single points without spin in PySCF, of the pair and its atoms (2 atoms): 155 s on 16 vCPUs (Intel Xeon)."]}